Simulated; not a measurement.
{"fragment": "SiHCl3", "formula": "SiHCl3", "covered_by": "O*, 22 in the cell, or 16.3 a nm²", "face": "Mo₃Si(110)", "about": "Part of a network of reactions for the thermal atomic layer deposition of Mo3Si on itself. The slab was cut from the crystal at rev-vdW-DF2's lattice (a = 4.891 Å), and is 6.7 Å thick, with its lowest 44% of atoms held and Si outermost. In rev-vdW-DF2 it had the lowest surface energy of 15 endings of 5 low-index faces that aren't polar, each in its smallest cell, at chemical potentials midway between those of the film's equilibria with its two neighbouring solids. In rev-vdW-DF2's tests of this slab with Cl, CO and an adatom, a finer k-mesh than the energies' moved an energy of adsorption by up to 0.008 eV (0.5%), a wider cell (where the site was the same) by 0.005 eV (0.3%), and more held layers by 0.05 eV (3.1%), where the percentages are of those energies' mean size.", "method": "Plane-wave PAW DFT in our DFT code. rev-vdW-DF2 made the structures and vibrations, from starts that learned potentials proposed, and r²SCAN+rVV10, optB88-vdW and RPBE are single points on those structures. optB88-vdW is close kin to rev-vdW-DF2, so their agreement shows little. RPBE has no dispersion, so it binds large fragments too weakly, to the slab and to each other. A star marks what is adsorbed. Energies are electronic, with no zero-point energy unless they say so. PET-MAD ran with D3 dispersion. The slab is Mo48Si24, with its lowest 32 atoms held, in a cell of 1.35 nm² by 25 Å, with a dipole correction. Its k-mesh is 2×2 shifted for structures and 3×3 shifted for energies, which are extrapolated from a Gaussian smearing of 0.2 eV. Each energy had a search for lower electronic states. rev-vdW-DF2's also tested for a magnet, and the other methods have spin only where it found one. In a bond or a structure the slab's atoms are marked (s) and the layer's (l), and z is from the slab's highest atom under the layer alone. Atoms count as bonded within 1.22 times the sum of their covalent radii plus 0.1 Å, and hollows of different stacking aren't told apart. Wavenumbers are with the slab held still, so by the reduced mass the stretch of a bond to one of its atoms is too low, by up to about half where that atom is much the lighter. The layer is held still too, so the stretch of a heavy atom's bond to one of its light atoms can be several times too low. The layer's copies are spectators, and whatever the equation names is added to them. Every structure has that same count, which stay whole on the slab but are arranged anew, and its energy is taken against the layer alone, as its own search arranged it, which needn't be the lowest way. What is added can squeeze the spectators into the rest of a small cell, which can cost more than on a wide face at this coverage. Only a metal atom that is added, bare or in a complex, may bond to spectators, and not if one of its ligands is their like. Any other bond to one counts as another species, and so as another step. Whether such a layer would form, or last at a process's temperature, isn't tested here.", "the_layer_alone_in_rev-vdW-DF2": {"copies_by_their_bonds": {"O to 2 Mo and 1 Si": 15, "O to 1 Mo and 1 Si": 4, "O to 2 Si": 2, "O to 3 Mo and 1 Si": 1}, "copies_under_a_slab_atom": 1, "it_rebuilds_the_face": "It moves atoms of the slab by up to about 1.4 Å."}, "known_errors": ["Against 9 binding energies of H, O and small molecules on Ru, Rh and Ir, derived from measurements, the mean absolute error was 0.33 eV (29% of the mean size) in rev-vdW-DF2, 0.49 (43%) in r²SCAN+rVV10, 0.33 (29%) in optB88-vdW and 0.29 (25%) in RPBE. In rev-vdW-DF2, all of them were too strong. RPBE's error is mostly that of NH₃ and two alkanes, which it binds too weakly or not at all. In rev-vdW-DF2, 7 differences between them of over 0.2 eV (0.61 on average) were 25% off, and 100% had the right sign. So rev-vdW-DF2 missed our pass mark (0.2 eV and 25%, with differences under 50% off and 85% right in sign). Trends between faces are barely tested. No measured case had a halogen, a precursor or a large ligand, or was on Mo or a compound.", "That check is of clean faces. Among spectators only two values were checked, water's binding among O on Ru and CO's barrier to burning among O on Rh (with 0.44 of a layer, against the measured 0.5), and the mean absolute error was 0.18 eV (20% of the mean size) in rev-vdW-DF2, 0.33 (37%) in r²SCAN+rVV10, 0.18 (21%) in optB88-vdW and 0.27 (30%) in RPBE. These are too few for a pass.", "A lower arrangement may exist. A fragment that is no step's reactant has seldom had such a start.", "Of 161 random states and tops on covered faces, a search twice as long from another seed found one lower by over 0.1 eV for 29 (18%), by 1.12 eV at most, and only a higher one for 25. It found one for 1 of the 2 that had none.", "In 14 random cases with no spin in the narrower cells, VASP's r²SCAN+rVV10 gave the saddles' heights over their two ends within 0.008 eV of this program's on average (1.0% of their mean size), and 0.04 eV at worst."], "search": "The learned potential PET-MAD relaxed 112 starts, and then 64 changes to the lowest. The starts brought the free molecule down onto the layer or into a hole in it, or took its poses from the clean face, so a lower form may lie behind a barrier. Some were set aside, as one of the slab's atoms left its site (6 starts); two spectators came within bonding distance (4 starts); it bonded to a spectator (2 starts). Another learned potential relaxed the lowest again. DFT relaxed 6 of the proposed structures.", "reaction": "SiHCl3(g) → SiHCl3*", "its_energy_eV": {"covered": {"rev-vdW-DF2": -0.4, "r²SCAN+rVV10": -0.46, "optB88-vdW": -0.54, "RPBE": 0.21, "range": "0.75 eV, 186% of their mean size (0.14 eV without RPBE)", "signs": "differ, but only by RPBE's"}, "clean": {"rev-vdW-DF2": -0.49, "r²SCAN+rVV10": -0.52, "optB88-vdW": -0.56, "RPBE": 0.21}}, "rise_from_the_clean_face_eV": {"rev-vdW-DF2": 0.09, "r²SCAN+rVV10": 0.06, "optB88-vdW": 0.02, "RPBE": 0.0, "range": "0.09 eV, of values near zero (0.07 eV without RPBE)", "signs": "too near zero to tell"}, "in_rev-vdW-DF2": {"bonded": "no bond to the slab", "bonded_on_the_clean_face": "H to 1 Mo", "bonds_to_the_slab_Å": "none, and the nearest contact is 3.32 Å", "own_bonds_Å": {"Cl1–Si2": 2.04, "Si2–H3": 1.47, "Si2–Cl4": 2.04, "Si2–Cl5": 2.06}, "bader_charge_e": 0.03, "bader_charges_e": {"Cl1": -0.73, "Si2": 2.8, "H3": -0.6, "Cl4": -0.72, "Cl5": -0.72}, "work_function_eV": {"the_layer_alone": 6.17, "with_it": 6.12}, "wavenumbers_cm-1": "16 23 26 35 49 58 165 169 238 467 554 576 760 771 2247", "to_the_nearest_spectators_Å": ["Cl5–O(l) 3.18", "H3–O(l) 3.33", "Cl4–O(l) 3.35"], "structure_Å": "Cl1 0.00 0.00 5.21; Si2 -0.10 -0.36 3.21; H3 -0.48 0.87 2.49; Cl4 -1.43 -1.86 2.84; Cl5 1.76 -0.96 2.55; O(l) 2.67 -1.25 -0.49; O(l) 0.19 3.05 0.06; O(l) -2.34 0.37 0.51"}, "notes": ["SiHCl3* is bound differently on the clean face (H to 1 Mo), so the two faces' values are of unlike states."], "notes_on_the_results": {"doubts": ["SiHCl3*, with the layer, moves an atom of the slab by about 1.68 Å, so it doesn't simply lie on the face as that was cut."]}, "run_times": ["a search for a fragment's layers with the learned potential PET-MAD (104 atoms): 3,660 s on 16 vCPUs (AMD EPYC).", "anneals by molecular dynamics, and relaxations with a learned potential, and not DFT (94 atoms): 89 s on one shared H100.", "relaxations with a learned potential, and not DFT, 2 runs (94 to 99 atoms): 2 s each on one shared H100.", "rev-vdW-DF2 relaxation of a slab in our DFT code, 11 runs (94 to 99 atoms): 78 to 1,060 s each on 16 vCPUs (AMD EPYC, Intel Xeon).", "rev-vdW-DF2 single point on a slab in our DFT code, with a search for lower electronic states, 6 runs (94 to 99 atoms): 28 to 411 s each on 16 vCPUs (AMD EPYC).", "a search for a fragment's poses with the learned potential PET-MAD (77 atoms): 608 s on 16 vCPUs (AMD EPYC).", "a search for a fragment's poses among spectators with the learned potential PET-MAD (99 atoms): 1,302 s on 16 vCPUs (Intel Xeon).", "r²SCAN+rVV10 single point on a slab in our DFT code, with a search for lower electronic states, 3 runs (94 to 99 atoms): 162 to 325 s each on 16 vCPUs (AMD EPYC, Intel Xeon).", "optB88-vdW single point on a slab in our DFT code, with a search for lower electronic states, 3 runs (94 to 99 atoms): 62 to 158 s each on 16 vCPUs (AMD EPYC, Intel Xeon).", "RPBE single point on a slab in our DFT code, with a search for lower electronic states, 3 runs (94 to 99 atoms): 65 to 153 s each on 16 vCPUs (AMD EPYC, Intel Xeon).", "rev-vdW-DF2 force constants of an adsorbate by finite differences in our DFT code (99 atoms): 564 s on 16 vCPUs (AMD EPYC)."]}